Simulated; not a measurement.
{"formula": "InN", "space_group": "P6_3mc", "property": "the formation energy and the cohesive energy", "method": {"name": "the RPA on formation and cohesion, starting from the crystal as relaxed in r²SCAN", "program": "VASP 6.6.1", "as_run": ["VASP calculated the energy by the RPA, with exact exchange, on r²SCAN's orbitals, for the structure that r²SCAN relaxed, and moved no atom."], "by_quantity": ["formation energy: RPA; from fcc In", "cohesive energy: RPA"], "in_general": "Exact exchange plus correlation in the random-phase approximation (RPA), on r²SCAN's orbitals, for the relaxed crystal, its elements and most free atoms, without vibrations. It takes metals and magnets. In our tests it missed 41 measured formation enthalpies by 0.05 eV per atom on average, and r²SCAN by 0.07. Twelve light insulators' cohesive energies were 0.1 to 0.4 eV per atom below the measurements in Goldzak et al. (2022). VASP gives the exchange and correlation energies. In a second check, our DFT code repeats them for the crystal and most elements, but no free atom. Our own scripts combine and extrapolate runs with several cutoffs, k-meshes, boxes and frozen cores.", "caveats": ["The error is judged from the changes with the k-mesh and from tests against a second program. The cohesive energy's error also has an allowance for the free atoms, which is largest, and partly a guess, for an open d shell. Both errors leave out the RPA's own error.", "The RPA's orbitals, r²SCAN's and not PBEsol's, were chosen here partly because they matched measured energies and volumes slightly better, in tests that may have included this crystal."]}, "notes": ["VASP calculated the energy by the RPA, with exact exchange, on r²SCAN's orbitals, for the structure that r²SCAN relaxed, and moved no atom.", "The error is judged from the changes with the k-mesh and from tests against a second program. The cohesive energy's error also has an allowance for the free atoms, which is largest, and partly a guess, for an open d shell. Both errors leave out the RPA's own error. Between two forms of one formula the elements cancel, which usually leaves an error of 0.01 to 0.025 eV per atom. The calculations went as far as 100 k-points for InN."], "structure": {"cell": {"a": 3.548, "c": 5.722}, "sites": [["In", "2b", "1/3", "2/3", 0], ["N", "2b", "1/3", "2/3", 0.3794]], "relaxed_in": "r²SCAN", "starting_structure": "a measured one from the Crystallography Open Database"}, "values": {"formation_energy_by_the_RPA_in_eV_per_atom": "-0.04 (from fcc In)", "cohesive_energy_by_the_RPA_in_eV_per_atom": 3.66}, "notes_on_the_results": {"notes": ["Formation energy by the RPA: −0.04 ± 0.03 eV per atom, from fcc In (space group Fm-3m) and N₂ molecules, whose energies were found beforehand. Solid In is as r²SCAN+rVV10 relaxed it.", "r²SCAN itself gives a formation energy of −0.100 eV per atom, from tetragonal In (space group I4/mmm).", "Cohesive energy by the RPA: 3.66 ± 0.06 eV per atom, from free atoms, without zero-point motion. For comparison, it gives 2.47 for fcc In and 4.77 for N₂ molecules, in eV per atom.", "r²SCAN itself gives a cohesive energy of 3.69 eV per atom. On the same structure as the RPA, exact exchange alone gives 1.4 eV per atom. All of these leave out spin–orbit coupling, which lowers a free atom of In, whose shell is open. That alone would make a measured cohesive energy lower, by up to about 0.10 eV per atom."], "on_the_method": {"uncertainty_of_the_calculation": {"formation energy": "0.03 eV per atom", "cohesive energy": "0.06 eV per atom"}}}, "run_times": {"this_calculation": ["Choice of k-meshes: 1 s on 4 vCPUs (AMD EPYC).", "VASP, r²SCAN ground state (4 atoms, 3,888 k-points): 3.5 min on 16 vCPUs (AMD EPYC).", "VASP, RPA@r²SCAN total energy with its ground state (4 atoms, 18 k-points, 540 eV cutoff, all bands, 360 eV response cutoff): 9.4 min on 32 vCPUs (Intel Xeon).", "VASP, EXX@r²SCAN energy with its ground state, 2 runs (4 atoms, 18 k-points): 18 to 26 s each on 16 vCPUs (AMD EPYC).", "VASP, RPA@r²SCAN total energy at reduced cutoffs with its ground state, 2 runs (4 atoms, 400 eV cutoff, bands to 220 eV, 150 eV response cutoff): 80 s (18 k-points) and 2.8 min (48 k-points) on 16 vCPUs.", "VASP, RPA@r²SCAN total energy at reduced cutoffs with its ground state (4 atoms, 100 k-points, 400 eV cutoff, bands to 220 eV, 150 eV response cutoff): 4.4 min on 32 vCPUs (AMD EPYC).", "Together these used 9.6 vCPU-hours."]}}